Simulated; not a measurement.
{"formula": "Sc3Ru3As2P", "space_group": "P-62m", "property": "electric field gradients and quadrupole couplings", "method": {"name": "r²SCAN", "program": "dft", "known_error": "In our tests on 74 crystals, 83 quadrupole couplings of various elements lay typically 10% from the measured ones, and within 25% four times in five, though small ones can be far off."}, "notes": ["The gradients are for atoms at rest. Vzz is the tensor's principal value of largest size. A coupling is the size of eQVzz/h, for the isotope's tabulated quadrupole moment Q (Stone, IAEA, INDC(NDS)-0833, 2021)."], "caution": "Some of these results are doubtful; see the notes after them.", "values": {"sites": {"Sc": {"Vzz_1e21_V_per_m2": -1.23, "asymmetry": 0.69, "isotope": "45Sc", "quadrupole_coupling_size_MHz": 6.52, "highest_NQR_line_MHz": 1.33}, "Ru": {"Vzz_1e21_V_per_m2": 0.92, "asymmetry": 0.12, "isotope": "101Ru", "quadrupole_coupling_size_MHz": 10.2, "highest_NQR_line_MHz": 3.06}, "As": {"Vzz_1e21_V_per_m2": -9.86, "asymmetry": 0.0, "Vzz_axis": "along c", "isotope": "75As", "quadrupole_coupling_size_MHz": 74.1, "highest_NQR_line_MHz": 37.1}, "P": {"Vzz_1e21_V_per_m2": -1.22, "asymmetry": 0.0}}}, "structure": {"cell": {"a": 6.687, "c": 3.64}, "sites": [["Sc", "3f", 0.4023, 0, 0], ["Ru", "3g", 0.7631, 0, 0.5], ["As", "2d", "1/3", "2/3", 0.5], ["P", "1a", 0, 0, 0]], "relaxed_in": "r²SCAN", "starting_structure": "a calculated one from the Open Quantum Materials Database"}, "ground_state": {"method": "r²SCAN", "program": "dft", "energy_above_hull_meV_per_atom": 0, "magnetic_order": "none"}, "notes_on_the_results": {"notes": ["By Löwdin's projections, As's p orbital along the axis of Vzz holds 1.39 electrons, and the two across it 1.29 each on average. These counts move charge from anions to cations, so they compare only between sites with like neighbours, and to about 0.03 electron. In our tests an imbalance of under 0.2 electron followed the gradient poorly.", "At Sc, Ru and P, a coarser mesh of k-points may change the gradient by up to a quarter, or by 0.04 × 10²¹ V/m² where it is small."]}, "run_times": {"this_property": ["r²SCAN single point with electric field gradients (9 atoms, 3,168 k-points): 19 s on 16 vCPUs (AMD EPYC).", "r²SCAN single point with electric field gradients (9 atoms, 1,800 k-points): 43 s on 4 vCPUs (AMD EPYC).", "r²SCAN single point (9 atoms, 896 k-points): 33 s on 4 vCPUs (AMD EPYC).", "Together these used 10 vCPU-minutes."]}}